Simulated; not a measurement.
{"film": "amorphous SiOₓ with x = 1.5", "gas": "NH₃", "bond": "Si–O", "reaction": "Si–O + NH₃ → Si–NH₂ + H–O", "method": "Plane-wave PAW DFT in VASP 6.6.1, at Γ, in fixed periodic cells with one molecule and no spin. The learned potential PET-MAD, with D3(BJ), proposed paths from each bond's roomiest sides, chose the bonds that DFT repeats, and chose the optimiser's steps. r²SCAN+rVV10 converged every minimum and saddle on its own forces at 400 eV, and relaxed down both sides of each saddle. Vibrations, and the energies that an outcome or a doubt quotes, are also at those settings. The other energies are single points at those structures, at 600 eV and with harder PAW datasets for most non-metals, in r²SCAN+rVV10, r²SCAN, rev-vdW-DF2 and PBE0-D3(BJ), of which the last three may prefer other structures. The top and the products were also tried as a triplet and with opposed spins, in r²SCAN+rVV10.", "cells": "The film is modelled by 5 periodic cells, with no surface, which were chosen from 12 for a low energy and a wide gap. Each was built from chosen groups, with no dangling bond, by Wooten, Winer and Weaire's bond switching on our own rough springs, at a chosen 2.2 g/cm³, so its chemistry is assumed, and a deposited film has more defects. The learned potential PET-MAD-S 1.6 then relaxed each, with or without a brief anneal, and kept whichever of 60 or more local disturbances lowered it, and r²SCAN+rVV10 relaxed it to zero stress. This record uses 3 of them, with their atoms relaxed again in VASP.", "atoms_in_a_cell": {"Si": 44, "O": 66}, "check_against_measurements": "These reactions missed our check against the literature, which is thin, and covers only H₂O and H₂ at Si–O, Ge–O, Si–Si and Si–N. With zero-point energies, r²SCAN+rVV10's lowest energies of reaction were 0.5 to 1.6 eV under four measured enthalpies, in silica, a sodium silicate and amorphous silicon, with one sign right. That mean error of 1.1 eV, or 530% of their size, misses both our first mark of 35% and the looser 0.3 eV that replaced it. Looking afterwards, we found each measured value between our lowest and typical ones, so these quickly made cells' most strained bonds are probably weaker than those that such measurements see. Only two of three measured orders were right, as H₂ came out harder to free from silicon than from its nitride. Two barriers met their mark of 25% on average, which says little: H₂'s release from silicon was 36% too high, and SiO₂'s typical barrier for H₂O matched a value that a model only extrapolates from the growth of cracks.", "known_errors": "In 14 such reactions of small molecules, all four functionals put the top too low against CCSD(T), by 0.16 to 0.23 eV on average (12 to 18%). So their agreement doesn't bound the error, and a rate may be 10³ to 10⁴ times too high at 25 °C, though tunnelling would raise the true one. Their energies of reaction were 0.03 to 0.05 eV off (4 to 8%). At 26 bonds in films, none of them a sulphide or selenide, our second DFT code agreed in r²SCAN+rVV10 to about 0.01 eV (1 to 2%). So did a 2×2×2 mesh, but for In₂O₃ and silicon's Si–Si, where it was 0.05 to 0.08 eV higher (3 to 13%). The search can miss the molecule's lowest pose near a bond, which leaves a barrier too low. The rest is by the learned potential. In a cell twice as wide, tops moved by 0.05 eV on average (3%) and products by 0.08 eV (13%), mostly down. The choice of random bonds leaves a typical value unsure by about 0.2 eV (11% of a top, and 27% of an energy of reaction), and a lowest value depends on these cells' few most strained bonds. In eight cases of silicon's compounds with no metal, a search with twice the effort moved no lowest or median top or energy of reaction by over 0.07 eV (7% of their mean size).", "definitions": "The molecule H–Y splits across one of the film's bonds M–X, to give M–Y and X–H. Here M is Si, X is O, and Y is the molecule's N. Energies over the free gas include the strain of making room in a cell of fixed volume, which a surface would spare, and which can outweigh the bonds' own energies in a dense film or for a large molecule. The molecule reacts alone, inside the film. A second molecule, a surface, a charge or a radical can lower the barrier greatly. Other reactions, as where H goes to an atom that isn't bonded to M, weren't searched, and may be easier or end lower. These products too may lie lower once they have moved further apart. The top is the path's highest saddle, and the barrier counts from the lowest minimum found before it, which is usually the intact molecule near the bond or bound to M. Its way through the film to that minimum isn't included, and may be the slower step. The potential also proposed other forms of the molecule and of the products near the path's two ends, and the ways between those and the path weren't followed. The energy of reaction is that of the products' lowest form found. Where the film relaxed lower once the gas was taken away, energies count from that. Rates are for one bond, by harmonic transition-state theory, with no tunnelling or back reaction. Only the molecule, M, X and X's own H vibrate, none more softly than 60 cm⁻¹. A prefactor goes with the barrier as given, and so holds the zero-point term. The rate at 1 bar is the rate once there times the chance that a molecule is there, in equilibrium with an ideal gas, and free energies have each gas at 1 bar. The film needn't last at these temperatures.", "search": "The cells have 396 such bonds. The potential searched 24 at random, and 24 more whose tops or products were their cell's lowest in a quicker look at the rest. At the random ones it found a saddle at 24. Those counts aren't DFT's.", "summary_eV": {"the lowest top over the free gas": {"r²SCAN+rVV10": 0.53, "r²SCAN": 0.79, "rev-vdW-DF2": 0.48, "PBE0-D3(BJ)": 0.58}, "the barrier at the bond with the lowest top": {"r²SCAN+rVV10": 1.04, "r²SCAN": 1.04, "rev-vdW-DF2": 0.97, "PBE0-D3(BJ)": 1.07}, "the lowest energy of reaction": {"r²SCAN+rVV10": -0.04, "r²SCAN": 0.21, "rev-vdW-DF2": 0.03, "PBE0-D3(BJ)": 0.02}, "a typical top over the free gas": {"r²SCAN+rVV10": 1.84, "r²SCAN": 2.09, "rev-vdW-DF2": 1.75, "PBE0-D3(BJ)": 1.88, "note": "It's over 3 bonds."}, "a typical barrier": {"r²SCAN+rVV10": 2.36, "r²SCAN": 2.37, "rev-vdW-DF2": 2.18, "PBE0-D3(BJ)": 2.35, "note": "It's over 3 bonds."}, "a typical energy of reaction": {"r²SCAN+rVV10": 1.13, "r²SCAN": 1.38, "rev-vdW-DF2": 1.05, "PBE0-D3(BJ)": 1.15, "note": "It's over 3 bonds."}}, "methods_agree_on": {"the sign of the lowest energy of reaction": false, "the sign of a typical energy of reaction": true, "the order of the bonds' tops": true, "the order of their energies of reaction": true}, "bonds": [{"cell": 2, "atoms_M_and_X": [5, 100], "chosen_for": "being typical", "outcome": "The path has one saddle. The barrier counts from another minimum of the molecule's, which lies 1.10 eV under the path's start. The molecule rests on another atom than M, and the barrier includes its move from there, where it may split more easily. The products' lowest form is 0.06 eV under the path's own end.", "over_the_free_gas_and_the_bare_film_eV": {"before the top": {"r²SCAN+rVV10": -0.62, "r²SCAN": -0.36, "rev-vdW-DF2": -0.58, "PBE0-D3(BJ)": -0.57}, "top": {"r²SCAN+rVV10": 1.97, "r²SCAN": 2.23, "rev-vdW-DF2": 1.96, "PBE0-D3(BJ)": 2.0}, "products": {"r²SCAN+rVV10": 1.27, "r²SCAN": 1.54, "rev-vdW-DF2": 1.22, "PBE0-D3(BJ)": 1.29}}, "barrier_eV": {"r²SCAN+rVV10": 2.59, "r²SCAN": 2.6, "rev-vdW-DF2": 2.54, "PBE0-D3(BJ)": 2.58}, "r²SCAN+rVV10": {"zero-point_energies_to_add_eV": {"before the top": 0.14, "top": 0.08, "products": 0.14}, "top's_imaginary_wavenumber_with_the_rest_of_the_film_held_per_cm": 174, "bare_film": {"M's_neighbours_Å": "O 1.61, O 1.61, O 1.61, O 1.63", "X's_neighbours_Å": "Si 1.61, Si 1.61", "angles_at_X_from_M_degrees": [165], "distances_Å": {"M–X": 1.61}, "Bader_charges": {"M": 3.28, "X": -1.64}, "gap_at_Γ_eV": {"r²SCAN+rVV10": 3.02, "PBE0-D3(BJ)": 4.58}}, "before the top": {"distances_Å": {"M–X": 1.62, "M–Y": 3.41, "Y–H": 1.02, "X–H": 2.72}, "Bader_charges": {"M": 3.27, "X": -1.64, "Y": -1.31, "H": 0.46}, "Y's_neighbours_Å": "H 1.02, H 1.02, H 1.02, Si 2.13", "other_bonds_changed": {"made": {"Si–N(Y)": 1}}, "gap_at_Γ_eV": {"r²SCAN+rVV10": 2.76, "PBE0-D3(BJ)": 4.31}}, "top": {"distances_Å": {"M–X": 2.51, "M–Y": 1.83, "Y–H": 1.06, "X–H": 1.59}, "Bader_charges": {"M": 3.23, "X": -1.54, "Y": -1.52, "H": 0.55}, "gap_at_Γ_eV": {"r²SCAN+rVV10": 2.97, "PBE0-D3(BJ)": 4.55}}, "products": {"distances_Å": {"M–X": 3.2, "M–Y": 1.75, "Y–H": 2.37, "X–H": 0.97}, "Bader_charges": {"M": 3.22, "X": -1.47, "Y": -1.67, "H": 0.65}, "Y's_neighbours_Å": "H 1.02, H 1.03, Si 1.75", "other_bonds_changed": {"made": {"Si–N(Y)": 1}}, "gap_at_Γ_eV": {"r²SCAN+rVV10": 2.82, "PBE0-D3(BJ)": 4.4}}, "atoms_about_M_at_the_top_Å": "Si(M) 0.00 0.00 0.00; O 0.10 -1.54 0.43; O -1.38 0.67 0.48; O 1.27 0.71 0.74; N(Y) 0.51 0.54 -1.67; H(H) 0.11 -0.30 -2.19; H -0.03 1.36 -1.98; H 1.50 0.69 -1.84; O(X) -1.12 -1.24 -1.87; O -1.33 2.78 -2.11; Si -1.38 -1.31 -3.42; O -0.81 0.01 -4.21; O -0.60 -2.61 -4.07; O -2.98 -1.34 -3.77", "rates": {"25 °C": {"log10_prefactor_per_s": 13.7, "log10_rate_once_there_per_s": -30.1, "log10_rate_at_1_bar_per_s": -30.2, "its_range_over_the_methods": [-34.0, -29.5], "free_energy_of_reaction_eV": 1.86}, "400 °C": {"log10_prefactor_per_s": 13.2, "log10_rate_once_there_per_s": -6.2, "log10_rate_at_1_bar_per_s": -10.5, "its_range_over_the_methods": [-12.5, -10.4], "free_energy_of_reaction_eV": 2.49}, "900 °C": {"log10_prefactor_per_s": 13.0, "log10_rate_once_there_per_s": 1.9, "log10_rate_at_1_bar_per_s": -3.8, "its_range_over_the_methods": [-5.0, -3.8], "free_energy_of_reaction_eV": 3.29}}}}, {"cell": 2, "atoms_M_and_X": [11, 104], "chosen_for": "being typical", "outcome": "The path has one saddle.", "over_the_free_gas_and_the_bare_film_eV": {"before the top": {"r²SCAN+rVV10": -0.4, "r²SCAN": -0.15, "rev-vdW-DF2": -0.28, "PBE0-D3(BJ)": -0.35}, "top": {"r²SCAN+rVV10": 1.67, "r²SCAN": 1.92, "rev-vdW-DF2": 1.59, "PBE0-D3(BJ)": 1.69}, "products": {"r²SCAN+rVV10": 0.97, "r²SCAN": 1.22, "rev-vdW-DF2": 0.92, "PBE0-D3(BJ)": 0.99}}, "barrier_eV": {"r²SCAN+rVV10": 2.07, "r²SCAN": 2.07, "rev-vdW-DF2": 1.87, "PBE0-D3(BJ)": 2.04}, "r²SCAN+rVV10": {"zero-point_energies_to_add_eV": {"before the top": 0.09, "top": 0.07, "products": 0.09}, "top's_imaginary_wavenumber_with_the_rest_of_the_film_held_per_cm": 127, "bare_film": {"M's_neighbours_Å": "O 1.62, O 1.62, O 1.63, O 1.63", "X's_neighbours_Å": "Si 1.63, Si 1.64", "angles_at_X_from_M_degrees": [156], "distances_Å": {"M–X": 1.63}, "Bader_charges": {"M": 3.27, "X": -1.64}, "gap_at_Γ_eV": {"r²SCAN+rVV10": 3.02, "PBE0-D3(BJ)": 4.58}}, "before the top": {"distances_Å": {"M–X": 1.63, "M–Y": 3.28, "Y–H": 1.02, "X–H": 2.55}, "Bader_charges": {"M": 3.27, "X": -1.64, "Y": -1.2, "H": 0.41}, "Y's_neighbours_Å": "H 1.02, H 1.02, H 1.02", "gap_at_Γ_eV": {"r²SCAN+rVV10": 3.06, "PBE0-D3(BJ)": 4.64}}, "top": {"distances_Å": {"M–X": 2.5, "M–Y": 1.86, "Y–H": 1.1, "X–H": 1.45}, "Bader_charges": {"M": 3.22, "X": -1.52, "Y": -1.55, "H": 0.56}, "gap_at_Γ_eV": {"r²SCAN+rVV10": 2.96, "PBE0-D3(BJ)": 4.53}}, "products": {"distances_Å": {"M–X": 3.43, "M–Y": 1.72, "Y–H": 1.65, "X–H": 1.0}, "Bader_charges": {"M": 3.23, "X": -1.5, "Y": -1.65, "H": 0.65}, "Y's_neighbours_Å": "H 1.02, H 1.02, Si 1.72", "gap_at_Γ_eV": {"r²SCAN+rVV10": 2.91, "PBE0-D3(BJ)": 4.47}}, "atoms_about_M_at_the_top_Å": "Si(M) 0.00 0.00 0.00; O -0.29 -1.57 0.25; O 0.65 0.69 1.32; O 1.05 -0.03 -1.26; N(Y) -1.02 1.41 -0.65; H(H) -1.85 1.26 0.06; H -0.55 2.32 -0.56; H -1.39 1.32 -1.60; O(X) -2.37 0.12 0.80; Si -3.75 -0.18 0.08; O -3.84 0.42 -1.46; O -4.97 0.60 0.87; O -4.07 3.13 0.56", "rates": {"25 °C": {"log10_prefactor_per_s": 12.3, "log10_rate_once_there_per_s": -22.7, "log10_rate_at_1_bar_per_s": -24.4, "its_range_over_the_methods": [-28.7, -23.1], "free_energy_of_reaction_eV": 1.51}, "400 °C": {"log10_prefactor_per_s": 11.7, "log10_rate_once_there_per_s": -3.7, "log10_rate_at_1_bar_per_s": -8.4, "its_range_over_the_methods": [-10.3, -7.8], "free_energy_of_reaction_eV": 2.13}, "900 °C": {"log10_prefactor_per_s": 11.5, "log10_rate_once_there_per_s": 2.6, "log10_rate_at_1_bar_per_s": -2.8, "its_range_over_the_methods": [-3.9, -2.5], "free_energy_of_reaction_eV": 2.91}}}}, {"cell": 2, "atoms_M_and_X": [27, 51], "chosen_for": "a low top", "outcome": "The path has 2 saddles. The barrier counts from another minimum of the molecule's, which lies 0.53 eV under the path's start.", "over_the_free_gas_and_the_bare_film_eV": {"before the top": {"r²SCAN+rVV10": -0.4, "r²SCAN": -0.15, "rev-vdW-DF2": -0.28, "PBE0-D3(BJ)": -0.35}, "top": {"r²SCAN+rVV10": 0.84, "r²SCAN": 1.1, "rev-vdW-DF2": 0.84, "PBE0-D3(BJ)": 0.86}, "products": {"r²SCAN+rVV10": 0.57, "r²SCAN": 0.82, "rev-vdW-DF2": 0.64, "PBE0-D3(BJ)": 0.59}}, "barrier_eV": {"r²SCAN+rVV10": 1.24, "r²SCAN": 1.24, "rev-vdW-DF2": 1.11, "PBE0-D3(BJ)": 1.22}, "r²SCAN+rVV10": {"zero-point_energies_to_add_eV": {"before the top": 0.09, "top": 0.1, "products": 0.08}, "top's_imaginary_wavenumber_with_the_rest_of_the_film_held_per_cm": 37, "each_step's_start,_saddle_and_end_over_the_path's_start,_at_the_search's_settings,_eV": [[0.0, 0.59, 0.52], [0.52, 0.76, 0.52]], "bare_film": {"M's_neighbours_Å": "O 1.62, O 1.62, O 1.63, Si 2.29", "X's_neighbours_Å": "Si 1.63, Si 1.63", "angles_at_X_from_M_degrees": [157], "distances_Å": {"M–X": 1.63}, "Bader_charges": {"M": 2.76, "X": -1.64}, "gap_at_Γ_eV": {"r²SCAN+rVV10": 3.02, "PBE0-D3(BJ)": 4.58}}, "before the top": {"distances_Å": {"M–X": 1.63, "M–Y": 4.93, "Y–H": 1.02, "X–H": 5.1}, "Bader_charges": {"M": 2.63, "X": -1.64, "Y": -1.19, "H": 0.41}, "Y's_neighbours_Å": "H 1.02, H 1.02, H 1.02", "gap_at_Γ_eV": {"r²SCAN+rVV10": 3.06, "PBE0-D3(BJ)": 4.63}}, "top": {"distances_Å": {"M–X": 2.66, "M–Y": 1.83, "Y–H": 1.06, "X–H": 1.59}, "Bader_charges": {"M": 2.01, "X": -1.56, "Y": -1.53, "H": 0.54}, "gap_at_Γ_eV": {"r²SCAN+rVV10": 2.98, "PBE0-D3(BJ)": 4.56}}, "products": {"distances_Å": {"M–X": 2.88, "M–Y": 1.73, "Y–H": 1.51, "X–H": 1.03}, "Bader_charges": {"M": 2.52, "X": -1.52, "Y": -1.62, "H": 0.64}, "Y's_neighbours_Å": "H 1.02, H 1.02, Si 1.73", "gap_at_Γ_eV": {"r²SCAN+rVV10": 2.96, "PBE0-D3(BJ)": 4.54}}, "atoms_about_M_at_the_top_Å": "Si(M) 0.00 0.00 0.00; O -0.87 -1.12 -0.77; O -0.92 0.80 1.08; N(Y) 1.07 -0.94 1.14; H(H) 1.86 -1.14 0.45; Si 1.20 1.11 -1.60; H 0.65 -1.80 1.49; H 1.46 -0.42 1.93; O(X) 2.35 -0.73 -1.00; O -0.07 2.13 -2.09; Si -2.25 -1.91 -0.49; O 2.29 2.15 -0.97; O 1.78 0.69 -3.08; Si 3.24 -2.02 -1.30; O 2.90 -3.23 -0.24; O 0.55 -2.21 3.78; O 1.51 -3.80 1.92; O 3.03 -2.69 -2.76; O 4.81 -1.63 -1.09", "rates": {"25 °C": {"log10_prefactor_per_s": 11.9, "log10_rate_once_there_per_s": -9.1, "log10_rate_at_1_bar_per_s": -10.9, "its_range_over_the_methods": [-15.3, -10.9], "free_energy_of_reaction_eV": 1.1}, "400 °C": {"log10_prefactor_per_s": 11.7, "log10_rate_once_there_per_s": 2.4, "log10_rate_at_1_bar_per_s": -2.4, "its_range_over_the_methods": [-4.3, -2.3], "free_energy_of_reaction_eV": 1.73}, "900 °C": {"log10_prefactor_per_s": 11.6, "log10_rate_once_there_per_s": 6.3, "log10_rate_at_1_bar_per_s": 0.7, "its_range_over_the_methods": [-0.4, 0.7], "free_energy_of_reaction_eV": 2.51}}}, "doubts": ["Some of these results are doubtful; see the notes after them."], "notes_on_the_results": {"doubts": ["The path's stretches weren't all joined by saddles' own descents, so it may have a further hump."]}}, {"cell": 2, "atoms_M_and_X": [33, 67], "chosen_for": "a low top", "outcome": "The path has one saddle.", "over_the_free_gas_and_the_bare_film_eV": {"before the top": {"r²SCAN+rVV10": -0.52, "r²SCAN": -0.25, "rev-vdW-DF2": -0.49, "PBE0-D3(BJ)": -0.49}, "top": {"r²SCAN+rVV10": 0.53, "r²SCAN": 0.79, "rev-vdW-DF2": 0.48, "PBE0-D3(BJ)": 0.58}, "products": {"r²SCAN+rVV10": 0.36, "r²SCAN": 0.62, "rev-vdW-DF2": 0.37, "PBE0-D3(BJ)": 0.4}}, "barrier_eV": {"r²SCAN+rVV10": 1.04, "r²SCAN": 1.04, "rev-vdW-DF2": 0.97, "PBE0-D3(BJ)": 1.07}, "r²SCAN+rVV10": {"zero-point_energies_to_add_eV": {"before the top": 0.14, "top": -0.01, "products": 0.07}, "top's_imaginary_wavenumber_with_the_rest_of_the_film_held_per_cm": 563, "bare_film": {"M's_neighbours_Å": "O 1.62, O 1.62, O 1.64, Si 2.27", "X's_neighbours_Å": "Si 1.64, Si 1.64", "angles_at_X_from_M_degrees": [141], "distances_Å": {"M–X": 1.64}, "Bader_charges": {"M": 2.45, "X": -1.63}, "gap_at_Γ_eV": {"r²SCAN+rVV10": 3.02, "PBE0-D3(BJ)": 4.58}}, "before the top": {"distances_Å": {"M–X": 1.71, "M–Y": 1.96, "Y–H": 1.02, "X–H": 2.37}, "Bader_charges": {"M": 2.84, "X": -1.64, "Y": -1.34, "H": 0.46}, "Y's_neighbours_Å": "H 1.02, H 1.02, H 1.02, Si 1.96", "gap_at_Γ_eV": {"r²SCAN+rVV10": 2.97, "PBE0-D3(BJ)": 4.57}}, "top": {"distances_Å": {"M–X": 2.4, "M–Y": 1.82, "Y–H": 1.21, "X–H": 1.26}, "Bader_charges": {"M": 2.27, "X": -1.52, "Y": -1.54, "H": 0.58}, "gap_at_Γ_eV": {"r²SCAN+rVV10": 3.03, "PBE0-D3(BJ)": 4.58}}, "products": {"distances_Å": {"M–X": 2.69, "M–Y": 1.75, "Y–H": 1.59, "X–H": 1.02}, "Bader_charges": {"M": 2.37, "X": -1.51, "Y": -1.6, "H": 0.64}, "Y's_neighbours_Å": "H 1.02, H 1.02, Si 1.75", "gap_at_Γ_eV": {"r²SCAN+rVV10": 3.03, "PBE0-D3(BJ)": 4.58}}, "atoms_about_M_at_the_top_Å": "Si(M) 0.00 0.00 0.00; O 0.45 0.59 1.44; O 0.59 0.97 -1.18; N(Y) 1.00 -1.50 -0.23; H(H) 0.25 -2.04 0.55; Si -2.26 0.47 0.10; H 1.97 -1.36 0.03; O(X) -0.85 -1.92 1.17; H 0.97 -1.89 -1.17; Si 0.74 0.79 -2.78; O -2.34 0.74 1.71; O 0.87 -0.80 -3.11; O 1.20 -1.33 3.06; Si -1.74 -3.22 1.36; O -3.05 -3.18 0.37; O -0.85 -4.55 1.02; O -2.26 -3.27 2.91", "rates": {"25 °C": {"log10_prefactor_per_s": 15.0, "log10_rate_once_there_per_s": -2.6, "log10_rate_at_1_bar_per_s": -3.7, "its_range_over_the_methods": [-8.1, -3.0], "free_energy_of_reaction_eV": 0.87}, "400 °C": {"log10_prefactor_per_s": 13.7, "log10_rate_once_there_per_s": 5.9, "log10_rate_at_1_bar_per_s": 1.0, "its_range_over_the_methods": [-0.9, 1.4], "free_energy_of_reaction_eV": 1.46}, "900 °C": {"log10_prefactor_per_s": 13.4, "log10_rate_once_there_per_s": 8.9, "log10_rate_at_1_bar_per_s": 2.9, "its_range_over_the_methods": [1.8, 3.1], "free_energy_of_reaction_eV": 2.2}}}}, {"cell": 3, "atoms_M_and_X": [35, 84], "chosen_for": "low products", "outcome": "The path has one saddle. The barrier counts from another minimum of the molecule's, which lies 0.31 eV under the path's start. The products' lowest form is 0.20 eV under the path's own end.", "over_the_free_gas_and_the_bare_film_eV": {"before the top": {"r²SCAN+rVV10": -0.4, "r²SCAN": -0.16, "rev-vdW-DF2": -0.3, "PBE0-D3(BJ)": -0.36}, "top": {"r²SCAN+rVV10": 0.81, "r²SCAN": 1.07, "rev-vdW-DF2": 0.78, "PBE0-D3(BJ)": 0.88}, "products": {"r²SCAN+rVV10": -0.04, "r²SCAN": 0.21, "rev-vdW-DF2": 0.03, "PBE0-D3(BJ)": 0.02}}, "barrier_eV": {"r²SCAN+rVV10": 1.21, "r²SCAN": 1.23, "rev-vdW-DF2": 1.08, "PBE0-D3(BJ)": 1.24}, "r²SCAN+rVV10": {"zero-point_energies_to_add_eV": {"before the top": 0.1, "top": 0.06, "products": 0.09}, "top's_imaginary_wavenumber_with_the_rest_of_the_film_held_per_cm": 180, "bare_film": {"M's_neighbours_Å": "O 1.62, O 1.62, O 1.63, O 1.63", "X's_neighbours_Å": "Si 1.63, Si 1.65", "angles_at_X_from_M_degrees": [153], "distances_Å": {"M–X": 1.63}, "Bader_charges": {"M": 3.27, "X": -1.64}, "gap_at_Γ_eV": {"r²SCAN+rVV10": 3.04, "PBE0-D3(BJ)": 4.65}}, "before the top": {"distances_Å": {"M–X": 1.64, "M–Y": 3.57, "Y–H": 1.02, "X–H": 3.55}, "Bader_charges": {"M": 3.27, "X": -1.64, "Y": -1.2, "H": 0.41}, "Y's_neighbours_Å": "H 1.02, H 1.02, H 1.02", "gap_at_Γ_eV": {"r²SCAN+rVV10": 3.11, "PBE0-D3(BJ)": 4.72}}, "top": {"distances_Å": {"M–X": 2.42, "M–Y": 1.84, "Y–H": 1.09, "X–H": 1.52}, "Bader_charges": {"M": 3.24, "X": -1.53, "Y": -1.5, "H": 0.55}, "gap_at_Γ_eV": {"r²SCAN+rVV10": 2.61, "PBE0-D3(BJ)": 4.22}}, "products": {"distances_Å": {"M–X": 2.69, "M–Y": 1.71, "Y–H": 3.49, "X–H": 0.98}, "Bader_charges": {"M": 3.24, "X": -1.48, "Y": -1.62, "H": 0.66}, "Y's_neighbours_Å": "H 1.01, H 1.02, Si 1.71", "gap_at_Γ_eV": {"r²SCAN+rVV10": 3.08, "PBE0-D3(BJ)": 4.69}}, "atoms_about_M_at_the_top_Å": "Si(M) 0.00 0.00 0.00; O 1.29 -0.49 0.82; O -0.60 1.46 0.31; O -1.15 -1.08 0.44; N(Y) -0.06 -0.47 -1.78; H(H) 0.80 0.13 -2.06; O(X) 1.68 1.13 -1.32; H -0.93 -0.18 -2.23; H 0.08 -1.47 -1.96; Si 1.91 2.24 -2.44; O 2.28 1.54 -3.90", "rates": {"25 °C": {"log10_prefactor_per_s": 12.9, "log10_rate_once_there_per_s": -7.6, "log10_rate_at_1_bar_per_s": -9.6, "its_range_over_the_methods": [-13.9, -9.0], "free_energy_of_reaction_eV": 0.5}, "400 °C": {"log10_prefactor_per_s": 12.4, "log10_rate_once_there_per_s": 3.4, "log10_rate_at_1_bar_per_s": -1.6, "its_range_over_the_methods": [-3.5, -1.3], "free_energy_of_reaction_eV": 1.09}, "900 °C": {"log10_prefactor_per_s": 12.2, "log10_rate_once_there_per_s": 7.0, "log10_rate_at_1_bar_per_s": 1.3, "its_range_over_the_methods": [0.2, 1.5], "free_energy_of_reaction_eV": 1.83}}}}, {"cell": 3, "atoms_M_and_X": [39, 110], "chosen_for": "being typical", "outcome": "The path has one saddle. The barrier counts from another minimum of the molecule's, which lies 0.22 eV under the path's start. The products' lowest form is 0.54 eV under the path's own end.", "over_the_free_gas_and_the_bare_film_eV": {"before the top": {"r²SCAN+rVV10": -0.54, "r²SCAN": -0.3, "rev-vdW-DF2": -0.45, "PBE0-D3(BJ)": -0.48}, "top": {"r²SCAN+rVV10": 1.88, "r²SCAN": 2.13, "rev-vdW-DF2": 1.69, "PBE0-D3(BJ)": 1.95}, "products": {"r²SCAN+rVV10": 1.14, "r²SCAN": 1.39, "rev-vdW-DF2": 0.99, "PBE0-D3(BJ)": 1.17}}, "barrier_eV": {"r²SCAN+rVV10": 2.42, "r²SCAN": 2.43, "rev-vdW-DF2": 2.14, "PBE0-D3(BJ)": 2.44}, "r²SCAN+rVV10": {"zero-point_energies_to_add_eV": {"before the top": 0.05, "top": 0.02, "products": 0.14}, "top's_imaginary_wavenumber_with_the_rest_of_the_film_held_per_cm": 257, "bare_film": {"M's_neighbours_Å": "O 1.61, O 1.62, O 1.64, Si 2.33", "X's_neighbours_Å": "Si 1.60, Si 1.62", "angles_at_X_from_M_degrees": [150], "distances_Å": {"M–X": 1.62}, "Bader_charges": {"M": 2.29, "X": -1.64}, "gap_at_Γ_eV": {"r²SCAN+rVV10": 3.04, "PBE0-D3(BJ)": 4.65}}, "before the top": {"distances_Å": {"M–X": 1.61, "M–Y": 3.74, "Y–H": 1.02, "X–H": 3.05}, "Bader_charges": {"M": 2.27, "X": -1.64, "Y": -1.19, "H": 0.41}, "Y's_neighbours_Å": "H 1.02, H 1.02, H 1.02", "gap_at_Γ_eV": {"r²SCAN+rVV10": 3.06, "PBE0-D3(BJ)": 4.67}}, "top": {"distances_Å": {"M–X": 2.29, "M–Y": 1.8, "Y–H": 1.48, "X–H": 1.08}, "Bader_charges": {"M": 2.5, "X": -1.5, "Y": -1.56, "H": 0.62}, "gap_at_Γ_eV": {"r²SCAN+rVV10": 3.07, "PBE0-D3(BJ)": 4.7}}, "products": {"distances_Å": {"M–X": 2.8, "M–Y": 1.8, "Y–H": 3.29, "X–H": 0.97}, "Bader_charges": {"M": 2.17, "X": -1.42, "Y": -1.67, "H": 0.62}, "Y's_neighbours_Å": "H 1.02, H 1.02, Si 1.80, Si 1.94", "other_bonds_changed": {"made": {"Si–N(Y)": 1}}, "gap_at_Γ_eV": {"r²SCAN+rVV10": 3.09, "PBE0-D3(BJ)": 4.7}}, "atoms_about_M_at_the_top_Å": "Si(M) 0.00 0.00 0.00; O -1.18 0.37 1.08; O 0.16 -1.52 -0.63; N(Y) 1.29 -0.09 1.26; H(H) 1.58 1.24 0.68; O(X) 1.51 1.69 -0.29; H 0.92 -0.33 2.17; Si -1.51 0.93 -1.60; H 2.06 -0.72 1.04; Si 3.01 1.57 -0.89; O 3.61 0.05 -0.79; O 2.97 1.92 -2.46; O 3.96 2.48 0.08", "rates": {"25 °C": {"log10_prefactor_per_s": 11.7, "log10_rate_once_there_per_s": -29.2, "log10_rate_at_1_bar_per_s": -29.2, "its_range_over_the_methods": [-31.6, -24.7], "free_energy_of_reaction_eV": 1.74}, "400 °C": {"log10_prefactor_per_s": 10.9, "log10_rate_once_there_per_s": -7.2, "log10_rate_at_1_bar_per_s": -9.6, "its_range_over_the_methods": [-11.5, -8.2], "free_energy_of_reaction_eV": 2.39}, "900 °C": {"log10_prefactor_per_s": 10.7, "log10_rate_once_there_per_s": 0.3, "log10_rate_at_1_bar_per_s": -3.4, "its_range_over_the_methods": [-4.5, -2.6], "free_energy_of_reaction_eV": 3.2}}}}], "run_times": ["r²SCAN+rVV10 relaxation of the film alone, in VASP, 3 runs (110 atoms): 192 to 316 s each on 16 vCPUs (AMD EPYC, Intel Xeon).", "a search for the reaction's paths with the learned potential PET-MAD and D3(BJ), 3 runs (114 atoms): 6,208 to 15,779 s each on 8 vCPUs (Intel Xeon).", "r²SCAN+rVV10 search for the saddle and its two sides, in VASP, with the learned potential PET-MAD choosing the steps, 6 runs (114 atoms): 1,587 to 2,992 s each on 16 vCPUs (AMD EPYC, Intel Xeon).", "r²SCAN+rVV10 relaxation of the products, in VASP, with the learned potential PET-MAD choosing the steps, 6 runs (114 atoms): 237 to 425 s each on 16 vCPUs (AMD EPYC, Intel Xeon).", "single points in r²SCAN+rVV10, then rev-vdW-DF2, then r²SCAN, then PBE0-D3(BJ), in VASP, 21 runs (4 to 114 atoms): 165 to 2,071 s each on 16 vCPUs (AMD EPYC, Intel Xeon).", "r²SCAN+rVV10 vibrations of the reacting atoms, by finite differences, in VASP, 24 runs (110 to 114 atoms): 516 to 2,486 s each on 16 vCPUs (AMD EPYC, Intel Xeon).", "r²SCAN+rVV10 single points with no spin, opposed spins and as a triplet, in VASP, 12 runs (114 atoms): 419 to 885 s each on 16 vCPUs (AMD EPYC, Intel Xeon).", "r²SCAN+rVV10 relaxation of the film once the gas is taken out, in VASP, with the learned potential PET-MAD choosing the steps, 6 runs (110 atoms): 273 to 404 s each on 16 vCPUs (AMD EPYC, Intel Xeon).", "r²SCAN+rVV10 relaxation and vibrations of the free gas, in VASP (4 atoms): 650 s on 16 vCPUs (Intel Xeon)."]}